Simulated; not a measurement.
{"formula": "LaIrGa2", "space_group": "P2_1/m", "property": "electric field gradients and quadrupole couplings", "method": {"name": "r²SCAN", "program": "dft", "known_error": "These runs use's own PAW data, which differ from the ground state's."}, "notes": ["The gradients are for atoms at rest. Vzz is the tensor's principal value of largest size. A coupling is the size of eQVzz/h, for the isotope's tabulated quadrupole moment Q (Stone, IAEA, INDC(NDS)-0833, 2021).", "Spin–orbit coupling is left out, which can move the gradients at and beside Ir. In our tests it moved some heavy elements' by next to nothing, and Bi's in Bi₂Se₃ by over half."], "caution": "Some of these results are doubtful; see the notes after them.", "values": {"sites": {"La": {"Vzz_1e21_V_per_m2": 11.7, "asymmetry": 0.77, "isotope": "139La", "quadrupole_coupling_size_MHz": 58.3, "highest_NQR_line_MHz": 11.7}, "Ir": {"Vzz_1e21_V_per_m2": 21.9, "asymmetry": 0.6, "Vzz_axis": "at 66° to its shortest bond (to Ga)", "isotope": "191Ir", "quadrupole_coupling_size_MHz": 432, "highest_NQR_line_MHz": 228}, "Ga": {"Vzz_1e21_V_per_m2": 6.39, "asymmetry": 0.33, "isotope": "69Ga", "quadrupole_coupling_size_MHz": 26.4, "highest_NQR_line_MHz": 13.5}}}, "structure": {"cell": {"a": 4.265, "b": 7.115, "c": 5.647, "beta": 108.66}, "sites": [["La", "2e", 0.0603, 0.25, 0.1326], ["Ir", "2e", 0.8106, 0.25, 0.5803], ["Ga", "4f", 0.3569, 0.0567, 0.6852]], "relaxed_in": "r²SCAN", "starting_structure": "a calculated one from the Alexandria database"}, "ground_state": {"method": "r²SCAN", "program": "dft", "energy_above_hull_meV_per_atom": 44, "magnetic_order": "none"}, "notes_on_the_results": {"notes": ["By Löwdin's projections in the DFT code, Ir's d orbitals hold 8.09 electrons, and dxy + dx²−y² − (dxz + dyz)/2 − dz² is −0.03, with z along the axis of Vzz. These counts move charge from anions to cations, so they compare only between sites with like neighbours, and to about 0.03 electron. A positive imbalance makes Vzz more positive, but uneven p orbitals, which aren't counted, often outweigh it.", "The gradient at Ir is less sure than the known error says.", "At La and Ga, a coarser mesh of k-points may change the gradient by up to a quarter, or by 0.04 × 10²¹ V/m² where it is small."]}, "run_times": {"this_property": ["r²SCAN single point with electric field gradients (8 atoms, 2,400 k-points): 32 s on 16 vCPUs (Intel Xeon).", "r²SCAN single point with electric field gradients on a coarser k-mesh as a check (8 atoms, 1,152 k-points): 59 s on 4 vCPUs (Intel Xeon).", "r²SCAN single point (8 atoms, 540 k-points): 16 s on 16 vCPUs (AMD EPYC).", "Together these used 17 vCPU-minutes."]}}